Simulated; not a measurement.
{"property": "adsorption energy", "adsorbate": "ClF", "adsorbate_name": "chlorine monofluoride", "adsorbate_formula": "ClF", "surface": "bare Cu(111)", "series": ["Adsorption of fluorinating gases on bare Cu(111), changing the gas", "Adsorption of ClF on the metals, nitrides and oxides that meet in selective deposition, changing the surface"], "definition": "The energy of the slab with one adsorbate, less those of the relaxed clean slab and the free adsorbate, so that a negative one means binding. It has no zero-point, thermal or spin–orbit term.", "method": "Plane-wave PAW DFT, with a dipole correction and Gaussian smearing of 0.2 eV, extrapolated to none. r²SCAN+rVV10 relaxed the slabs at a cutoff of 570 eV with a shifted 2×2 mesh, and their energies are single points with a shifted 4×4 mesh. rev-vdW-DF2, vdW-DF2 and RPBE each relaxed the lowest structure and its references again, with no search of its own (so a looser form may be lower in it) and with the slab scaled to its own lattice, at 510 eV (570 for vdW-DF2). The free adsorbate is in a box, at Γ with 0.01 eV of smearing. The DFT code's cutoffs are the middle of a smooth edge, and its single points have its search for lower electronic states. The slab's runs have no spin.", "slab": "The slab was cut from the bulk crystal, with 4 atomic layers. The lowest 2 are held at the bulk's places. Its cell has 64 Cu, and one adsorbate on one side, which is 1.14 per nm².", "search": "The learned potential PET-MAD with D3 and another learned potential proposed poses from 208 starts and 24 further moves. DFT took a few steps in 6 trials, and went on to relax 2. The search was for the whole molecule, and didn't look for its reactions, whose products may lie much lower. Starts were put in contact, so a barrier may lie between the gas and a structure here.", "known_errors": "Against 21 measured energies of atoms, CH₃, CO and NO on late transition metals, most at a higher coverage than ours, r²SCAN+rVV10 failed our check. It missed them by 0.55 eV on average (23% of their mean), always binding too strongly, and changes between like cases by 0.14 eV (38%). The other methods' errors in the energies were 20% in rev-vdW-DF2, 8% in vdW-DF2 and 8% in RPBE. For CO and NO alone r²SCAN+rVV10's error was 51%, and it put CO on another site on 4 of 5 metals where it is measured on top. None of those adsorbates had Cl or F. Against the RPA on its own structures, on Cu, Ru, Mo and TiN, r²SCAN+rVV10 bound molecules more strongly by 0.42 eV on average (44%, in 38 cases), and atoms and radicals by 0.45 eV (12%, in 17). rev-vdW-DF2 did so by 21% and 13%. In 70 random cases, two searches that were at least as thorough as this one differed by over 0.05 eV in five (by up to 1.2 eV, or about 50%), and in a sixth only one of them found a minimum with the molecule whole. So a lower structure is missed in a few per cent or more. In 25 cases, 1.3 to 2 times the area moved the energy by 0.02 eV on average (1%), and 0.19 at most. On ten metallic faces two more held layers moved CO's and O's energies by 0.06 eV on average (2%), and by 0.13 at most.", "outcome": "No start stayed whole when DFT relaxed it, even one that began with no bond to the surface, so there is no value for the whole adsorbate. The rest is for the lowest product of those starts or of the same at other sites, which needn't be the lowest that there is.", "energy_of_that_product_eV": {"r²SCAN+rVV10": -4.93, "rev-vdW-DF2": -4.28, "vdW-DF2": -4.16, "RPBE": -3.73}, "agreement": "The 4 functionals agree on the sign. They span 1.20 eV, or 24% of r²SCAN+rVV10's value.", "in_r²SCAN+rVV10": {"geometry": {"about": "A bond here is a distance within 0.4 Å of the sum of two covalent radii, or 0.3 Å with H.", "binding": "It is split into F (bonded to the surface's Cu) and Cl (bonded to the surface's Cu). Within the adsorbate 1 Cl–F bond opened.", "bonds_to_the_surface": {"adsorbate Cl to surface Cu": {"ang": [2.34, 2.36, 2.39], "bond_index_ICOBI": [0.17, 0.16, 0.15]}, "adsorbate F to surface Cu": {"ang": [2.04, 2.04, 2.09], "bond_index_ICOBI": [0.12, 0.12, 0.11]}}, "height_of_its_lowest_F_over_the_outermost_Cu_ang": 1.42, "largest_move_in_the_slab_but_for_H_ang": {"Cu": 0.08}, "shortest_distance_to_its_periodic_images_ang": 6.45}, "rVV10's_term_within_the_whole_eV": -0.23, "bader_charges_e": {"net_on_the_adsorbate's_atoms": -1.25, "at_its_closest_bonds_before_and_after": {"adsorbate Cl": [0.4, -0.54], "adsorbate F": [-0.4, -0.72], "surface Cu": [-0.03, 0.15]}}, "dipole_of_the_free_adsorbate_debye": 0.75, "work_function_clean_and_covered_eV": [4.93, 5.17], "d_band_centre_of_the_clean_site_from_the_fermi_level_eV": {"Cu": -2.6}, "other_relaxed_structures": [{"binding": "It is split into F (bonded to the surface's Cu) and Cl (bonded to the surface's Cu). Within the adsorbate 1 Cl–F bond opened.", "energy_from_the_same_zero_eV": -4.83}], "structure": {"about": "In Å, from the slab's nearest atom, with z along the outward normal.", "cell_ang": [[10.07, 0.0, 0.0], [-5.035, 8.721, 0.0], [0.0, 0.0, 23.0]], "adsorbate": ["F 0.08 1.48 1.40", "Cl 2.52 -1.35 1.85"], "nearest_atoms_of_the_slab": ["Cu 0.00 0.00 0.00", "Cu 1.35 2.28 0.02", "Cu -1.27 2.26 0.01", "Cu 2.60 0.08 0.00", "Cu 1.27 -2.17 0.03", "Cu 3.84 -2.14 0.03", "Cu 0.05 4.44 -0.05", "Cu -2.51 0.03 -0.05", "Cu 5.11 0.07 -0.04", "Cu 2.54 -4.33 -0.04", "Cu 1.31 0.77 -2.02", "Cu 0.05 2.95 -2.04", "Cu -1.20 0.78 -2.04", "Cu 2.56 -1.40 -2.03"]}}, "as_the_other_functionals_relaxed_it": {"rev-vdW-DF2": {"lattice_longer_by_percent": 1.3, "bond_from_its_Cl_to_Cu_ang": 2.36}, "vdW-DF2": {"lattice_longer_by_percent": 5.4, "bond_from_its_Cl_to_Cu_ang": 2.45}, "RPBE": {"lattice_longer_by_percent": 3.2, "bond_from_its_Cl_to_Cu_ang": 2.41}}, "orbital_levels_from_the_vacuum_eV": {"about": "An empty level within 1.2 eV of the vacuum is left out.", "r²SCAN+rVV10": {"free_adsorbate": {"highest_filled": -8.18, "lowest_empty": -4.26}}}, "runs_below": "They are those on the slab with its adsorbate, and any that ran out of memory. The references' had like inputs, and are left out with their warnings. The first steps were stopped after six on purpose, which the DFT code can call a failure.", "run_times": ["relaxations with a learned potential, and not DFT (66 atoms): 15 s on one shared H100.", "search for poses with the learned potential PET-MAD-S 1.6.0 and D3 (66 atoms): 469 s on 16 vCPUs (AMD EPYC).", "r²SCAN+rVV10 first steps from several poses in the DFT code, 2 runs (66 atoms): 216 to 430 s each on 8 vCPUs (AMD EPYC, Intel Xeon).", "r²SCAN+rVV10 relaxation, 2 runs (66 atoms): 137 to 517 s each on 8 vCPUs (AMD EPYC, Intel Xeon).", "r²SCAN+rVV10 single point, 2 runs (66 atoms): 297 to 837 s each on 8 vCPUs (AMD EPYC).", "rev-vdW-DF2 relaxation (66 atoms): 75 s on 8 vCPUs (AMD EPYC).", "rev-vdW-DF2 single point (66 atoms): 148 s on 8 vCPUs (AMD EPYC).", "vdW-DF2 relaxation (66 atoms): 187 s on 8 vCPUs (AMD EPYC).", "vdW-DF2 single point (66 atoms): 104 s on 16 vCPUs (AMD EPYC).", "RPBE relaxation (66 atoms): 109 s on 8 vCPUs (Intel Xeon).", "RPBE single point (66 atoms): 118 s on 16 vCPUs (Intel Xeon)."]}